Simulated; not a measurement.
{"formula": "AgPb2Cl5", "space_group": "C2/c", "property": "effective masses", "method": {"name": "r²SCAN+rVV10 without spin–orbit coupling or phonons, as the bare bands' conductivity masses, averaged over each edge's carriers at 300 K", "program": "The DFT code and BoltzTraP2 26.3.1", "known_error": "Without spin–orbit coupling, masses in compounds of Tl, Pb, Bi, Po or At can be far off, and in our tests on two lead chalcogenides were about four times the measured ones or more."}, "notes": ["A carrier's mass is the harmonic mean over directions.", "The distance to the next band is the least at one k-point, among the states within 0.1 eV of the edge.", "Spin–orbit coupling on its heavy atoms can change the masses markedly.", "Values are capped at 50 mₑ. A heavier mass is only rough, and the interpolation's noise can make it far too light.", "Coordinates of k are in the reciprocal axes of the conventional cell.", "The remaining notes are on the crystal's structure and ground state.", "r²SCAN+rVV10 puts Cu's and Ag's filled d levels too high, so such a compound's gap is typically 1 to 2 eV too narrow, and can close.", "With spin–orbit coupling a gap in r²SCAN+rVV10 is usually too narrow, so it needn't be nearer the real one than the gap without."], "values": {"electron_mass_mₑ": 1.0, "electron_masses_by_direction_mₑ": {"at 5° from a": 0.56, "at 5° from the normal to the ab plane": 1.4, "along b": 2.7}, "electron_density_of_states_mass_mₑ": 1.6, "effective_density_of_conduction_states_at_300_K_per_cm3": 5e+19, "conduction_bottom_at": "zone-boundary point k = (1, 0, 0)", "distance_to_the_next_conduction_band_eV": 0.05, "hole_mass_mₑ": 1.1, "hole_masses_by_direction_mₑ": {"along c": 0.69, "along b": 0.85, "normal to the bc plane": "over 50"}, "hole_density_of_states_mass_mₑ": 2.6, "effective_density_of_valence_states_at_300_K_per_cm3": 1e+20, "valence_top_at": "Γ", "distance_to_the_next_valence_band_eV": 0.44}, "structure": {"cell": {"a": 15.72, "b": 6.712, "c": 7.651, "beta": 96.13}, "sites": [["Ag", "4c", 0.25, 0.25, 0], ["Pb", "8f", 0.103, 0.2316, 0.5651], ["Cl", "4e", 0, 0.0764, 0.25], ["Cl", "8f", 0.0856, 0.3799, 0.9224], ["Cl", "8f", 0.222, 0.0881, 0.3177]], "relaxed_in": "r²SCAN+rVV10", "starting_structure": "a calculated one from the Open Quantum Materials Database"}, "ground_state": {"method": "r²SCAN+rVV10", "program": "dft", "energy_above_hull_meV_per_atom": 6, "magnetic_order": "none"}, "notes_on_the_results": {"notes": ["The valence band comes within 0.02 eV of its top at the zone-boundary point k = (1, 0, 0) too.", "Holes, whose edge lies at Γ: 0.69 mₑ along c, 0.85 along b and 3200 normal to the bc plane, with a harmonic mean of 1.14. Their band comes within 0.02 eV of that edge at the zone-boundary point k = (1, 0, 0), where the gap counts as direct. Their density-of-states mass, with all bands and valleys, is 2.56 mₑ. At the edge's own wavevector, the next band lies 0.55 eV lower. Among the states within 0.1 eV of the edge, that vertical distance falls to about 0.44 eV."]}, "run_times": {"this_property": ["r²SCAN+rVV10 single point with band energies, 5 runs (16 atoms, 30 k-points): from 14 s (bands at 44 k-points) to 61 s (bands at 320 k-points) on 16 vCPUs, summing to 2.8 min.", "r²SCAN+rVV10 single point with band energies (16 atoms, 30 k-points, bands at 1 k-point): 13 s on 4 vCPUs (Intel Xeon).", "BoltzTraP2, band interpolation and Boltzmann transport (16 atoms, 5 bands, 560 irreducible k-points): 4 s on 4 vCPUs (AMD EPYC).", "Together these used 45 vCPU-minutes."]}}